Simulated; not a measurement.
{"formula": "AgCdScBr6", "space_group": "P-31c", "property": "band gap", "method": {"name": "HSE06, without phonons or spin–orbit coupling, but for the values that name the coupling", "program": "dft", "known_error": "In our tests on 80 compounds of Cu or Ag, HSE06 missed the measured gap by 0.35 eV on average, and was usually too narrow."}, "notes": ["HSE06's band edges were sought on its k-mesh, at points where the ground state's bands lie at or near their edges, and where its own levels pointed to a narrower gap. So a place that symmetry doesn't fix is usually taken from those bands, and is only rough.", "Coordinates of k are in the reciprocal axes of the conventional cell."], "values": {"band_gap_eV": 3.56, "gap_type": "indirect", "valence_top_at": "near k = (0.27, 0.24, 0.49)", "conduction_bottom_at": "Γ", "least_direct_gap_eV": 3.6, "least_direct_gap_at": "Γ", "band_gap_with_spin_orbit_eV": 3.53}, "structure": {"cell": {"a": 6.82, "c": 12.528}, "sites": [["Ag", "2b", 0, 0, 0], ["Cd", "2c", "1/3", "2/3", 0.25], ["Sc", "2d", "2/3", "1/3", 0.25], ["Br", "12i", 0.0128, 0.3546, 0.6266]], "relaxed_in": "r²SCAN+rVV10", "starting_structure": "a calculated one from the Alexandria database"}, "ground_state": {"method": "r²SCAN+rVV10", "program": "dft", "energy_above_hull_meV_per_atom": 29, "band_gap_eV": 2.72, "magnetic_order": "none"}, "notes_on_the_results": {"notes": ["The gap with spin–orbit coupling is HSE06's, less the 0.03 eV that the coupling takes from the gap in r²SCAN on this structure."]}, "run_times": {"this_property": ["HSE06 single point with band energies (18 atoms, 32 k-points, bands at 4 k-points): 54 s on 16 vCPUs (Intel Xeon).", "r²SCAN single point, 2 runs (18 atoms): 14 s (32 k-points) and 20 s (75 k-points) on 4 vCPUs (Intel Xeon).", "r²SCAN single point with band energies, 3 runs (18 atoms, 32 k-points): from 6 s (bands at 25 k-points) to 17 s (bands at 42 k-points) on 16 vCPUs, summing to 36 s.", "r²SCAN+SOC single point with band energies (18 atoms, 32 k-points, with a search for the band edges over many further k-points): 31 s on 16 vCPUs (Intel Xeon).", "Together these used 35 vCPU-minutes.", "Of these, the runs added for a study of the band edges with spin–orbit coupling (methods run: r²SCAN, r²SCAN+SOC) used 20 vCPU-minutes.", "A calculation may also rest on runs that weren't added for it."]}}